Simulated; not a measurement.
{"formula": "Ba2P2TeO9", "space_group": "P-1", "property": "relaxed structure and formation energy", "method": {"name": "r²SCAN", "program": "dft", "known_error": "On oxides and halides in our tests, it missed measured formation enthalpies by 0.07 eV per atom and volumes by 1% on average. Its competing phases and elements may have used one too. Put on one zero, their energies agreed within 0.13 meV per atom in nine of ten, but about one magnetic run in fifty ended in another state."}, "notes": ["A learned potential took the relaxation's first steps, and DFT finished it. No distortion of lower symmetry was looked for, except any that an order of spins or orbitals brings, so the crystal may be unstable against one.", "The values with spin–orbit coupling rest on a further run, with no atom moved. All the others leave it out.", "The hull is built from a list of measured and predicted phases of these elements, in the same method. Most of those were relaxed by a learned potential and then loosely by DFT, which in a few left the potential's cell as it was.", "A label such as Ba1 counts that element's sites, in the structure's order.", "Our list of phases has no other structure of this formula, so none was compared.", "The gap in r²SCAN is typically 20 to 30% too narrow, by our tests."], "structure": {"cell": {"a": 6.955, "b": 7.407, "c": 8.934, "alpha": 76.84, "beta": 80.1, "gamma": 75.66}, "sites": [["Ba", "2i", 0.1027, 0.3834, 0.2434], ["Ba", "2i", 0.3673, 0.8052, 0.4173], ["P", "2i", 0.1381, 0.1213, 0.6463], ["P", "2i", 0.3775, 0.5193, 0.8172], ["Te", "2i", 0.3525, 0.8883, 0.9555], ["O", "2i", 0.0366, 0.7083, 0.3494], ["O", "2i", 0.0687, 0.9352, 0.6745], ["O", "2i", 0.199, 0.5261, 0.94], ["O", "2i", 0.2767, 0.1104, 0.7763], ["O", "2i", 0.2799, 0.149, 0.4942], ["O", "2i", 0.3302, 0.5211, 0.6568], ["O", "2i", 0.3792, 0.0726, 0.0998], ["O", "2i", 0.4476, 0.6544, 0.1439], ["O", "2i", 0.4688, 0.6999, 0.8051]], "relaxed_in": "r²SCAN", "before_relaxation": {"source": "a calculated one from the Materials Project", "space_group": "P-1", "cell": {"a": 7.064, "b": 7.515, "c": 9.04, "alpha": 76.84, "beta": 80.02, "gamma": 75.48}, "sites": [["Ba", "2i", 0.103, 0.3833, 0.243], ["Ba", "2i", 0.3694, 0.805, 0.4173], ["P", "2i", 0.1346, 0.1205, 0.6485], ["P", "2i", 0.3764, 0.5214, 0.8165], ["Te", "2i", 0.3559, 0.8868, 0.9544], ["O", "2i", 0.0386, 0.7088, 0.3474], ["O", "2i", 0.0652, 0.9362, 0.6761], ["O", "2i", 0.1986, 0.5303, 0.9387], ["O", "2i", 0.271, 0.1101, 0.7793], ["O", "2i", 0.277, 0.1476, 0.4972], ["O", "2i", 0.3293, 0.5227, 0.6566], ["O", "2i", 0.3789, 0.0713, 0.1023], ["O", "2i", 0.4494, 0.651, 0.1445], ["O", "2i", 0.4682, 0.7013, 0.8019]]}}, "values": {"formation_energy_eV_per_atom": -2.607, "energy_above_hull_meV_per_atom": 0, "cohesive_energy_eV_per_atom": 5.37, "band_gap_eV": 4.15, "gap_is_direct": false, "least_direct_gap_eV": 4.18, "density_g_per_cm3": 4.69, "volume_Å3_per_atom": 15.39, "magnetic_order": "none", "formation_energy_with_spin_orbit_eV_per_atom": -2.603, "band_gap_with_spin_orbit_eV": 4.12, "least_direct_gap_with_spin_orbit_eV": 4.14, "dimensions_of_bonding": 3, "is_polar": false, "nearest_neighbours_Å": {"P–O": 1.51, "Te–O": 1.92, "Ba–O": 2.67}, "neighbours": {"Ba1": "8 O at 2.69 to 2.99 Å [1 more O at 3.38 Å]", "Ba2": "10 O at 2.67 to 3.29 Å [1 more O at 3.53 Å]", "P1 and P2": "4 O at 1.51 to 1.61 Å", "Te": "5 O at 1.92 to 2.18 Å", "O1 and O3": "1 P at 1.51 to 1.52 Å and 2 Ba at 2.69 to 2.77 Å", "O2 and O6": "1 P at 1.52 to 1.53 Å and 3 Ba at 2.67 to 3.29 Å", "O4, O8 and O9": "1 P at 1.56 to 1.61 Å, 1 Te at 2.05 to 2.18 Å (P–O–Te 121 to 141°) and 1 Ba at 2.83 to 2.88 Å", "O5": "1 P at 1.54 Å and 3 Ba (1 at 2.69, 1 at 2.77 and 1 at 2.82 Å)", "O7": "2 Te at 1.92 and 2.14 Å (105° apart) and 2 Ba at 2.99 and 3.07 Å"}, "shortest_distances_of_other_pairs_Å": {"Ba–P": 3.35}, "lowest_mixture_of_other_formulas": [{"formula": "Ba2P2O7", "space_group": "Pnma", "share_of_atoms": 0.786, "formation_energy_eV_per_atom": -3.018, "structure_is_from": "the Materials Project"}, {"formula": "TeO2", "space_group": "P4_32_12", "share_of_atoms": 0.214, "formation_energy_eV_per_atom": -1.056, "structure_is_from": "the Materials Project"}], "energy_above_that_mixture_meV_per_atom": -10}, "notes_on_the_results": {"notes": ["Through its 8 O, Ba1 shares a face with 1 Ba, edges with 2 Ba, 1 P and 1 Te, and corners with 3 Ba, 5 P and 1 Te. Through its 10 O, Ba2 shares a face with 1 Ba, edges with 4 Ba, 4 P and 2 Te, and corners with 3 Ba and 1 P. Through its 4 O, P1 shares edges with 3 Ba, and corners with 3 Ba and 1 Te. Through its 4 O, P2 shares edges with 2 Ba, and corners with 3 Ba and 2 Te. Through its 5 O, Te shares edges with 3 Ba and 1 Te, and corners with 1 Ba and 3 P.", "The formation energy is relative to bcc Ba, black P (measured enthalpies usually start from red P or else from white P, which lies higher), trigonal Te and O₂ molecules.", "The relaxed crystal is itself among the listed phases, one from the Materials Project, and the Materials Project or the COD lists a sample in its space group.", "No moments survive from a start with parallel spins.", "The band gap is indirect, from a point near k = (0.4, 0.45, 0.41) to the zone-boundary point k = (0.5, 0.5, 0). The least direct gap lies at the zone-boundary point k = (0.5, 0.5, 0.5). Here k is in the reciprocal axes of the conventional cell."]}, "run_times": {"relaxation_and_ground_state": ["The learned potential PET-MAD, first guess at the structure, which DFT may not use (28 atoms): 18 s on 4 vCPUs (AMD EPYC).", "r²SCAN single point, 2 runs (28 atoms): 9 s (24 k-points, spin-polarised) and 20 s (100 k-points) on 16 vCPUs (AMD EPYC).", "r²SCAN single point (28 atoms, 18 k-points): 14 s on 4 vCPUs (AMD EPYC).", "r²SCAN relaxation (28 atoms, 24 k-points, 9 steps): 17 s on 16 vCPUs (AMD EPYC).", "r²SCAN single point with band energies, 2 runs (28 atoms, 24 k-points): 11 s (bands at 47 k-points) and 31 s (bands at 92 k-points) on 16 vCPUs (AMD EPYC).", "r²SCAN+SOC single point with band energies (28 atoms, 18 k-points, bands at 15 k-points): 25 s on 16 vCPUs (AMD EPYC).", "Together these used 32 vCPU-minutes."]}}